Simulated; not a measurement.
{"material": "amorphous Co₆₅Zr₂₀B₁₅", "nominal_atomic_percent": {"B": 15.0, "Co": 65.0, "Zr": 20.0}, "how_its_cells_were_made": "The learned potential PET-OMat-S 1.0 cooled 4 melts of about 100 atoms (starting temperature 3400 to 3600 K) at 94 to 99 K/ps, with its pressure corrected to DFT's, to 45% of their starting temperature, and then to 300 K in a few ps. VASP, in r²SCAN at one k-point, with collinear spin from a ferromagnetic start, then relaxed each glass's atoms and volume at 0 K. So fast a quench leaves more disorder than a real glass has, and the composition may really crystallise or unmix.", "cell": "Number 1 of 4. One cell's values scatter about the glass's.", "atoms_in_the_cell": {"B": 15, "Co": 65, "Zr": 20}, "structure": {"method": "A learned potential's quench, relaxed in r²SCAN by VASP.", "cubic_cell_side_angstrom": 10.681, "positions_angstrom": {"B": [[10.14, 7.84, 7.86], [4.0, 0.43, 5.67], [9.34, 8.84, 2.98], [2.14, 2.21, 10.14], [2.0, 5.65, 8.42], [2.6, 7.27, 5.41], [0.21, 0.61, 4.27], [10.14, 1.56, 0.79], [9.32, 5.14, 2.58], [5.95, 1.08, 9.54], [6.28, 8.7, 1.41], [1.88, 8.77, 0.34], [2.72, 5.57, 2.64], [5.27, 6.39, 10.25], [0.82, 7.37, 0.02]], "Co": [[4.26, 8.21, 0.74], [5.97, 6.07, 4.11], [1.16, 2.45, 1.36], [1.93, 0.41, 5.49], [2.65, 7.21, 9.88], [4.73, 7.94, 8.97], [3.46, 9.05, 5.59], [7.52, 3.08, 1.72], [9.69, 4.66, 9.56], [0.25, 6.55, 6.25], [3.77, 4.97, 4.53], [9.83, 0.13, 10.0], [3.91, 2.26, 4.2], [9.82, 3.8, 0.96], [0.66, 4.81, 2.53], [10.09, 6.25, 0.8], [3.15, 9.7, 9.67], [5.61, 1.65, 5.88], [5.4, 10.09, 10.49], [1.58, 6.18, 4.23], [6.72, 8.09, 10.2], [6.07, 6.74, 1.78], [1.62, 3.84, 4.67], [2.42, 3.57, 8.72], [9.22, 1.46, 7.85], [3.2, 0.11, 7.46], [7.38, 8.18, 7.77], [6.63, 1.94, 7.89], [10.15, 0.08, 6.03], [5.73, 3.82, 4.95], [2.78, 3.62, 2.59], [7.84, 4.05, 8.23], [6.42, 6.08, 8.6], [3.89, 1.35, 9.36], [2.59, 9.69, 1.91], [9.0, 10.62, 3.97], [0.17, 2.55, 9.81], [1.38, 0.33, 0.1], [0.06, 0.22, 2.21], [7.57, 10.44, 9.1], [7.17, 8.96, 3.32], [3.94, 5.56, 8.73], [8.11, 6.7, 3.5], [3.58, 10.63, 3.73], [2.44, 5.46, 6.52], [8.82, 6.29, 8.2], [5.76, 4.1, 7.19], [5.99, 1.61, 0.78], [0.59, 9.0, 9.47], [5.23, 10.13, 2.2], [6.6, 8.09, 5.43], [1.71, 1.62, 3.48], [1.9, 7.17, 1.77], [7.68, 10.6, 6.35], [7.7, 4.29, 3.59], [5.61, 10.02, 4.77], [9.11, 8.14, 9.89], [10.0, 4.93, 4.65], [10.65, 8.75, 1.28], [3.98, 5.82, 0.96], [8.29, 7.86, 1.41], [10.33, 6.99, 3.05], [0.25, 2.24, 5.59], [0.36, 6.51, 9.01], [9.47, 9.69, 7.93]], "Zr": [[8.19, 2.3, 10.06], [3.33, 2.79, 6.67], [7.75, 5.62, 6.05], [1.73, 4.77, 0.14], [8.25, 2.59, 5.81], [3.59, 1.41, 1.36], [6.62, 1.31, 3.51], [7.69, 5.45, 0.28], [1.07, 0.84, 8.13], [5.15, 3.66, 9.76], [1.14, 8.98, 4.02], [5.24, 4.1, 2.35], [0.13, 4.1, 7.35], [9.15, 8.34, 5.54], [4.1, 7.74, 3.39], [9.8, 2.58, 3.16], [5.44, 10.03, 7.58], [8.16, 10.41, 1.25], [4.76, 6.74, 6.56], [1.95, 8.34, 7.48]]}}, "density": {"method": "The volume that VASP's r²SCAN gave after the learned potential's quench.", "known_error": "Against 31 measured amorphous metals it was 3% high on average, and its root-mean-square error in a change was 9%.", "g_per_cm3": 7.93}}